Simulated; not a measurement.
{"formula": "Sr2Ni2In", "space_group": "Immm", "property": "optical response and colour of a metal", "method": {"name": "r²SCAN", "program": "dft", "known_error": "In our tests on 21 metals, its reflectance near 633 nm missed the measured one by 4 percentage points in the median, but by 19 to 28 in copper, TiN and AuAl₂, and in an earlier test by 38 in VN."}, "notes": ["The spectrum is that of independent particles, without local fields or spin–orbit coupling. The free electrons' damping isn't calculated, but taken as 0.1 eV. The transitions between bands are smeared by 0.1 eV, and their lifetimes, which would smooth peaks and dips, are left out.", "A reflectance is a flat surface's at normal incidence, and the colour is that of its mirror reflection in daylight. They and ε are means over polarisations. The film is free-standing and has that mean ε, and the sunlight is AM1.5G. The sphere is far smaller than the wavelength, and a value for a range is a mean over photon energy.", "These are the figures of the magnetic order that is given, and can change much with that order. The plasma energy and colour can be far off if the moments are false.", "The lowest plasmon is taken as the first energy at which ε₁ rises through zero with an ε₂ under 2, or under 5 if that zero is sharp. The strongest peak of energy loss can lie far higher. Over 8 eV ε₁ often grazes zero, so the plasmon can be many eV wide, and another zero could have counted. Its energy hasn't been tested against measurement."], "caution": "The crystal's structure or ground state is in some doubt; see the notes after the results.", "structure": {"cell": {"a": 4.287, "b": 5.713, "c": 9.687}, "sites": [["Sr", "4i", 0, 0, 0.3017], ["Ni", "4g", 0, 0.288, 0], ["In", "2b", 0, 0.5, 0.5]], "relaxed_in": "r²SCAN", "starting_structure": "a calculated one from the Alexandria database"}, "values": {"unscreened_plasma_energy_of_free_electrons_eV": 3.51, "least_unscreened_plasma_energy_over_polarisations_eV": 2.05, "polarisation_of_plasmon_and_onset": "along a", "lowest_plasmon_eV": 10.89, "interband_onset_eV": null, "reflectance_percent": {"450 nm": 55, "550 nm": 53, "633 nm": 56, "650 nm": 56}, "permittivity_at_633_nm": {"ε1": -4.2, "ε2": 15}, "interband_ε2": {"0.5 eV": 54, "0.75 eV": 26, "1 eV": 26, "1.25 eV": 26, "1.5 eV": 19, "2 eV": 14, "3 eV": 8.6, "5 eV": 2.9}, "plasmonic_quality_−ε1/ε2_at_633_nm": 0.28, "colour_CIELAB": {"L*": 79, "a*": 2, "b*": -1, "C*": 2}, "sunlight_absorbed_by_an_opaque_piece_percent": 42, "daylight_through_a_10_nm_film_percent": 32, "width_of_hyperbolic_range_eV": 0.0, "absorption_of_a_small_sphere_in_water_um2_per_um3": {"400 to 700 nm": 20, "700 to 1350 nm": 6.2}, "mean_interband_ε2_from_800_to_2500_nm": 28}, "ground_state": {"method": "r²SCAN", "program": "dft", "energy_above_hull_meV_per_atom": 114, "magnetic_order": "ferromagnetic", "kind_of_order_is_decided_in_this_method": false}, "notes_on_the_results": {"notes": ["The free electrons' plasma energy is 3.51 eV (4.3 along a, 3.7 along b and 2.1 along c). The plasmon is given for light polarised along a, where the crystal conducts best. That polarisation's ε₁ first rises through zero at 5.83 eV, but with an ε₂ of 2.6 that is too damped to count as a plasmon. With such a loss a zero counts only if its width is under a fifth of its energy, and this one's width is more than that energy. The lowest zero that is sharp, or has little loss, is the plasmon at 10.89 eV. By axis, the lowest plasmons are: none under 8 eV (a zero at 5.83 eV is too damped) along a, 5.46 eV along b and 5.61 eV (a zero at 0.87 eV is too damped) along c.", "Up to 8 eV, the mean ε₂ of the transitions between bands has a local peak of 3.5 at 6.2 eV. For light polarised along a, the ε₂ of the transitions between bands is already over 1 at 0.3 eV, the lowest energy that is looked at, so no onset is given. A clear window, in which it stays under 1 just above the plasmon, is looked for only where the plasmon lies under 5 eV.", "At 633 nm, by axis, ε is −7.9 + 13i along a, −11 + 19i along b and 6.0 + 13i along c. Depending on the polarisation, it reflects 62% along a, 66% along b and 41% along c, a contrast of 25 points.", "Between 0.5 and 5 eV, a small sphere of it in water absorbs with its most prominent peak at 4.37 eV, where its cross-section for each volume is 125 μm² per μm³ and ε is −2.6 + 2.6i for the polarisation that absorbs most. The sphere's plasmon needs ε₁ near −3.5 and a small ε₂.", "From 0.87 eV to 2.90 eV, ε₁ is negative for one polarisation and positive for another, and that is the widest of several such stretches. But to count as hyperbolic it has to be larger in size than ε₂ in both, and no such range is 0.05 eV wide. Within that stretch it comes nearest at 1.80 eV, where ε is −11 + 14i along a, −8.7 + 22i along b and 6.1 + 11i along c.", "The remaining notes are on the crystal's structure and ground state.", "Another structure of this formula, one built by analogy with a form of Sr₂Pd₂In, in space group C2/c, lies 21 meV per atom below the crystal.", "The magnetic order is undecided, since the lowest states are too close to rank with confidence. DFT often gives a metal weak moments that the real one lacks, so this one's may not be real."]}, "run_times": {"this_property": ["r²SCAN single point with independent-particle optics (5 atoms, 800 k-points, 400-point k-mesh for the optics, 90 bands, k·p interpolation between the k-points, spin-polarised): 4.8 min on 4 vCPUs (Intel Xeon)."]}}